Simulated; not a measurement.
{"formula": "Cs2RbK3H6", "space_group": "C2/m", "property": "electric field gradients and quadrupole couplings", "method": {"name": "r²SCAN+rVV10", "program": "dft", "known_error": "In our tests on 74 crystals, 83 quadrupole couplings of various elements lay typically 10% from the measured ones, and within 25% four times in five, though small ones can be far off."}, "notes": ["The gradients are for atoms at rest. Vzz is the tensor's principal value of largest size. A coupling is the size of eQVzz/h, for the isotope's tabulated quadrupole moment Q (Stone, IAEA, INDC(NDS)-0833, 2021). A site's number counts its element's sites in the structure's order.", "Our tests had no ²H.", "The remaining notes are on the crystal's structure and ground state.", "The gap in r²SCAN+rVV10 is typically 20 to 30% too narrow, by our tests."], "values": {"sites": {"Cs": {"Vzz_1e21_V_per_m2": -7.48, "asymmetry": 0.22, "isotope": "133Cs", "quadrupole_coupling_size_MHz": 0.621, "highest_NQR_line_MHz": 0.132}, "Rb": {"Vzz_1e21_V_per_m2": -3.18, "asymmetry": 0.53, "isotope": "87Rb", "quadrupole_coupling_size_MHz": 10.3, "highest_NQR_line_MHz": 5.36}, "K1": {"Vzz_1e21_V_per_m2": -1.12, "asymmetry": 0.64, "Vzz_axis": "at 25° to the line to its nearest atom, an H", "isotope": "39K", "quadrupole_coupling_size_MHz": 1.63, "highest_NQR_line_MHz": 0.871}, "K2": {"Vzz_1e21_V_per_m2": 1.03, "asymmetry": 0.59, "Vzz_axis": "at 61° to the line to its nearest atom, an H", "isotope": "39K", "quadrupole_coupling_size_MHz": 1.51, "highest_NQR_line_MHz": 0.797}, "H1": {"Vzz_1e21_V_per_m2": 0.007, "asymmetry": 0.5, "isotope": "2H", "quadrupole_coupling_size_MHz": 0.0005, "highest_NQR_line_MHz": 0.0004}, "H2": {"Vzz_1e21_V_per_m2": -0.02, "asymmetry": 0.01, "isotope": "2H", "quadrupole_coupling_size_MHz": 0.0014, "highest_NQR_line_MHz": 0.001}, "H3": {"Vzz_1e21_V_per_m2": 0.013, "asymmetry": 0.33, "isotope": "2H", "quadrupole_coupling_size_MHz": 0.0009, "highest_NQR_line_MHz": 0.0007}}}, "structure": {"cell": {"a": 18.277, "b": 4.14, "c": 8.404, "beta": 104.25}, "sites": [["Cs", "4i", 0.332, 0, 0.6661], ["Rb", "2a", 0, 0, 0], ["K", "2c", 0, 0, 0.5], ["K", "4i", 0.3351, 0, 0.164], ["H", "4i", 0.1583, 0, 0.6013], ["H", "4i", 0.1688, 0, 0.0656], ["H", "4i", 0.4951, 0, 0.2529]], "relaxed_in": "r²SCAN+rVV10", "starting_structure": "a calculated one from the Alexandria database"}, "ground_state": {"method": "r²SCAN+rVV10", "program": "dft", "energy_above_hull_meV_per_atom": 17, "magnetic_order": "none"}, "run_times": {"this_property": ["r²SCAN+rVV10 single point with electric field gradients (12 atoms, 135 k-points): 4 s on 16 vCPUs (AMD EPYC)."]}}